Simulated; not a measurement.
{"formula": "LiTi2O4", "space_group": "Fd-3m", "property": "the optical frequencies, with the atoms that move in each", "method": {"name": "lattice dynamics at Γ, starting from the crystal as relaxed in LDA", "program": "our DFT code", "run_in": "LDA", "as_run": ["Our DFT code calculated the vibrations at Γ by perturbation theory in LDA, for the relaxed crystal."], "in_general": "The harmonic frequencies at the zone centre of the primitive cell are calculated in the ground state's own method and magnetic order, for a metal or an insulator. They leave out the longitudinal shift, anharmonicity and the rest of the zone, so they can't show that a crystal is stable. Against 15 or more crystals' measurements, r²SCAN's and HSE06's highest frequency was typically 2 or 3% off, more if soft. Our DFT code gives the force constants, or VASP the forces on displaced atoms, from which our own scripts take them. The scripts impose the crystal's symmetry and the acoustic sum rule, and find the modes."}, "notes": ["Our DFT code calculated the vibrations at Γ by perturbation theory in LDA, for the relaxed crystal."], "structure": {"origin_choice": 2, "cell": {"a": 8.261}, "sites": [["Li", "8a", 0.125, 0.125, 0.125], ["Ti", "16d", 0.5, 0.5, 0.5], ["O", "32e", 0.2618, 0.2618, 0.2618]], "relaxed_in": "LDA", "starting_structure": "a measured one from the Crystallography Open Database"}, "values": {"lowest_optical_vibration_at_Γ_in_cm⁻¹": 118, "highest_vibration_at_Γ_without_the_longitudinal_shift_in_cm⁻¹": 640}, "notes_on_the_results": {"notes": ["Optical vibrations at Γ in cm⁻¹, each with the element that has the largest share of its kinetic energy: 118 (×3, 87% Ti), 220 (×2, 100% Ti), 289 (×3, 60% Ti), 375 (×3, 86% Li), 386 (×3, 87% O), 396 (×2, 100% O), 398 (×3, 57% Li), 422 (×3, 100% O), 436 (×3, 64% O), 480 (×2, 100% O), 488 (×3, 86% O), 511 (72% Ti), 551 (×3, 100% O), 581 (×3, 59% O), 610 (72% O), 640 (100% O).", "Each element's frequency in cm⁻¹, if one of its atoms moved in every primitive cell, all in step, with the other atoms held, as a root mean square over sites and directions: Li 382, Ti 325 and O 463. The root mean square of all the frequencies at Γ, with the three acoustic ones as zero, is 417 cm⁻¹."]}, "run_times": {"this_calculation": ["Our DFT code, LDA DFPT Γ-point phonons with their ground state (14 atoms, 9×9×9 k-mesh): 89 s on 16 vCPUs (AMD EPYC)."]}}